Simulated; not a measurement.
{"formula": "Zr3Ga", "space_group": "Pm-3n", "property": "Bader charges", "method": {"name": "r²SCAN, with Bader's analysis of the density", "program": "our DFT code", "known_error": "In our tests on over 100 crystals, our DFT code's and VASP's mean charges of an element differed by 0.01 e in the median, and by about 0.3 e at most, in perchlorates, where our DFT code's match a calculation with all the electrons."}, "notes": ["A Bader charge is not an oxidation state: in a salt it's usually smaller, and in an alloy it also counts how the atoms share the space.", "Our own script averages the atoms' charges, and gives any maximum of the density on a bond between two like atoms of a non-metal or metalloid to those atoms.", "Electrons between the atoms, as in an electride, count as an atom's unless the density has a maximum there."], "caution": "The crystal's structure or ground state is in some doubt; see the notes after the results.", "structure": {"cell": {"a": 5.5}, "sites": [["Zr", "6c", 0.25, 0, 0.5], ["Ga", "2a", 0, 0, 0]], "relaxed_in": "r²SCAN", "starting_structure": "a calculated one from the Alexandria database"}, "values": {"mean_charges_e": {"Zr": 0.54, "Ga": -1.62}, "mean_basin_volumes_Å3": {"Zr": 19.3, "Ga": 25.2}}, "ground_state": {"method": "r²SCAN", "program": "our DFT code", "energy_above_hull_meV_per_atom": 73, "magnetic_order": "ferromagnetic", "kind_of_order_is_decided_in_this_method": false}, "notes_on_the_results": {"notes": ["The remaining notes are on the crystal's structure and ground state.", "Another structure of this formula, one from the Materials Project in space group Pm-3m, lies 26 meV per atom below the crystal.", "The magnetic order is undecided, since a rougher run with opposed spins, which are slight within the atomic spheres, ended near or below parallel spins and wasn't followed up. DFT often gives a metal weak moments that the real one lacks, so this one's may not be real."]}, "run_times": {"this_property": ["Our DFT code, r²SCAN single point with Bader charges (8 atoms, 9×9×9 k-mesh, spin-polarised): 48 s on 4 vCPUs (AMD EPYC)."]}}